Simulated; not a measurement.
{"series": "A free film of HfO2 with faces that come from the fluorite cube's {110}, 8 layers of cations thick, at its crystal's own lattice, with 2 × (H2O taken up) on each face of the cell", "what_changes": "the phase and its face", "about": "These values are gathered from the members' own records, and the series may have further members that aren't given here. A pair of members is compared in the methods that have both. The methods disagree on it if two put it in opposite orders, each by more than any stated margin, and it's otherwise too close to tell if one is within that margin. Signs are counted likewise. A percentage is null where the mean size is within the margin. Agreement between methods doesn't show that they're right.", "quantities": [{"quantity": "the mean surface energy of its two faces, against free H2O at 0 K, in J/m²", "methods_and_checks": ["Single points, in VASP unless another code is named, on r²SCAN+rVV10 structures that the learned potential PET-MAD searched, at 0 K with static nuclei. One-shot HSE06 is HSE06's energy and levels on r²SCAN+rVV10's orbitals, without self-consistency. r²SCAN+rVV10's adsorption energies of water, with no vibrations, against 10 heats measured on oxides' powders: 39% off on average (our mark is 25%), and 10 are too large in size; the changes between them are 59% off (mark 50%), and 26 of 33 go the right way. This missed our marks. r²SCAN+rVV10's adsorption energies of water and ammonia, with no vibrations, against 6 from thermal desorption off single faces of TiO2 and MgO: 24% off on average (our mark is 25%), and 5 are too large in size; the changes between them are 40% off (mark 50%), and 6 of 6 go the right way. This met our marks. r²SCAN+rVV10's surface energies with water, against 7 measured on powders: 62% off on average (our mark is 25%), and 0 are too large in size; the changes between them are 92% off (mark 50%), and 13 of 17 go the right way. This missed our marks. A search with twice the effort, from another seed, found a lower form, by over 0.02 J/m², in 3 of 34 films with an ending or moved ions that keep their phase. The largest gain was 0.09 J/m², or 8% of their mean surface energy. The records give the forms so found, but a film with no such start may have missed as much."], "members": [{"member": "cubic (Fm-3m), (110)", "note": "It has left its phase, as it was cut, and its middle fits the polar orthorhombic (Pca2₁) crystal."}, {"member": "monoclinic (P2₁/c), (-101)", "r²SCAN+rVV10": 0.241, "r²SCAN": 0.123, "PBEsol": 0.072, "LDA": -0.036, "one-shot HSE06": 0.134}, {"member": "monoclinic (P2₁/c), (011)", "r²SCAN+rVV10": 0.279, "r²SCAN": 0.153, "PBEsol": 0.159, "LDA": 0.077, "one-shot HSE06": 0.152}, {"member": "monoclinic (P2₁/c), (101)", "r²SCAN+rVV10": 0.472, "r²SCAN": 0.332, "PBEsol": 0.303, "LDA": 0.245, "one-shot HSE06": 0.318}, {"member": "monoclinic (P2₁/c), (110)", "r²SCAN+rVV10": 0.31, "r²SCAN": 0.185, "PBEsol": 0.124, "LDA": 0.039, "one-shot HSE06": 0.182}, {"member": "non-polar orthorhombic (Pbcn), (011)", "note": "A film that we count as having left this phase is 0.04 J/m² lower in r²SCAN+rVV10. The bare film that its change counts from lies on another cut of the crystal, so that change includes rearranging the film from one cut to the other.", "r²SCAN+rVV10": 0.403, "r²SCAN": 0.325, "PBEsol": 0.227, "LDA": 0.061, "one-shot HSE06": 0.367}, {"member": "non-polar orthorhombic (Pbcn), (101)", "note": "The bare film that its change counts from is only metastable, 0.13 J/m² over one that has left the phase, in r²SCAN+rVV10.", "r²SCAN+rVV10": 0.447, "r²SCAN": 0.334, "PBEsol": 0.287, "LDA": 0.218, "one-shot HSE06": 0.344}, {"member": "polar orthorhombic (Pca2₁), (011)", "note": "Its faces have over 11 μC/cm² of uncancelled charge. The bare film that its change counts from is only metastable, 0.36 J/m² over one that has left the phase, in r²SCAN+rVV10."}, {"member": "polar orthorhombic (Pca2₁), (101)", "note": "A film that we count as having left this phase is 0.40 J/m² lower in r²SCAN+rVV10. Its faces have over 11 μC/cm² of uncancelled charge. Any faces with which it leaves its phase are passed over, so its faces needn't be those that it has at other thicknesses. The bare film that its change counts from is only metastable, 0.27 J/m² over one that has left the phase, in r²SCAN+rVV10."}, {"member": "polar orthorhombic (Pca2₁), (110)", "r²SCAN+rVV10": 0.216, "r²SCAN": 0.08, "PBEsol": 0.076, "LDA": -0.023, "one-shot HSE06": 0.074}, {"member": "polar orthorhombic (Pmn2₁), (100)", "note": "The bare film that its change counts from is only metastable, 0.07 J/m² over one that has left the phase, in r²SCAN+rVV10.", "r²SCAN+rVV10": 0.43, "r²SCAN": 0.283, "PBEsol": 0.278, "LDA": 0.239, "one-shot HSE06": 0.267}, {"member": "tetragonal (P4₂/nmc), (100)", "r²SCAN+rVV10": 0.28, "r²SCAN": 0.135, "PBEsol": 0.083, "LDA": 0.014, "one-shot HSE06": 0.134}, {"member": "tetragonal (P4₂/nmc), (112)", "note": "A film that we count as having left this phase is 0.27 J/m² lower in r²SCAN+rVV10. Any faces with which it leaves its phase are passed over, so its faces needn't be those that it has at other thicknesses. The bare film that its change counts from is only metastable, 0.30 J/m² over one that has left the phase, in r²SCAN+rVV10.", "r²SCAN+rVV10": 0.205, "r²SCAN": 0.057, "PBEsol": 0.089, "LDA": 0.047, "one-shot HSE06": 0.057}], "agreement": {"margin": 0.02, "all methods": {"on_each_member's_sign": {"agree": 7, "disagree": 2, "too_close_to_tell": 1}, "on_each_pair's_order": {"agree": 27, "disagree": 9, "too_close_to_tell": 9}}, "r²SCAN against r²SCAN+rVV10": {"on_each_member's_sign": {"agree": 10, "disagree": 0}, "on_each_pair's_order": {"agree": 37, "disagree": 1, "too_close_to_tell": 7}, "mean_difference": -0.128, "mean_absolute_difference_as_percent_of_the_mean_size": 38.9, "mean_absolute_difference_in_changes_between_members_as_percent_of_their_mean_size": 19.7}, "PBEsol against r²SCAN+rVV10": {"on_each_member's_sign": {"agree": 10, "disagree": 0}, "on_each_pair's_order": {"agree": 35, "disagree": 1, "too_close_to_tell": 9}, "mean_difference": -0.159, "mean_absolute_difference_as_percent_of_the_mean_size": 48.3, "mean_absolute_difference_in_changes_between_members_as_percent_of_their_mean_size": 26.7}, "LDA against r²SCAN+rVV10": {"on_each_member's_sign": {"agree": 7, "disagree": 2, "too_close_to_tell": 1}, "on_each_pair's_order": {"agree": 34, "disagree": 3, "too_close_to_tell": 8}, "mean_difference": -0.24, "mean_absolute_difference_as_percent_of_the_mean_size": 73.2, "mean_absolute_difference_in_changes_between_members_as_percent_of_their_mean_size": 50.9}, "one-shot HSE06 against r²SCAN+rVV10": {"on_each_member's_sign": {"agree": 10, "disagree": 0}, "on_each_pair's_order": {"agree": 36, "disagree": 4, "too_close_to_tell": 5}, "mean_difference": -0.125, "mean_absolute_difference_as_percent_of_the_mean_size": 38.2, "mean_absolute_difference_in_changes_between_members_as_percent_of_their_mean_size": 33.1}}}, {"quantity": "the film's energy over the compound's usual crystal, against free H2O at 0 K, in meV per cation", "methods_and_checks": ["Single points, in VASP unless another code is named, on r²SCAN+rVV10 structures that the learned potential PET-MAD searched, at 0 K with static nuclei. One-shot HSE06 is HSE06's energy and levels on r²SCAN+rVV10's orbitals, without self-consistency. r²SCAN+rVV10's adsorption energies of water, with no vibrations, against 10 heats measured on oxides' powders: 39% off on average (our mark is 25%), and 10 are too large in size; the changes between them are 59% off (mark 50%), and 26 of 33 go the right way. This missed our marks. r²SCAN+rVV10's adsorption energies of water and ammonia, with no vibrations, against 6 from thermal desorption off single faces of TiO2 and MgO: 24% off on average (our mark is 25%), and 5 are too large in size; the changes between them are 40% off (mark 50%), and 6 of 6 go the right way. This met our marks. r²SCAN+rVV10's surface energies with water, against 7 measured on powders: 62% off on average (our mark is 25%), and 0 are too large in size; the changes between them are 92% off (mark 50%), and 13 of 17 go the right way. This missed our marks. A search with twice the effort, from another seed, found a lower form, by over 0.02 J/m², in 3 of 34 films with an ending or moved ions that keep their phase. The largest gain was 0.09 J/m², or 8% of their mean surface energy. The records give the forms so found, but a film with no such start may have missed as much."], "members": [{"member": "cubic (Fm-3m), (110)", "note": "It has left its phase, as it was cut, and its middle fits the polar orthorhombic (Pca2₁) crystal.", "r²SCAN+rVV10": 129.2, "r²SCAN": 111.7, "PBEsol": 89.0, "LDA": 36.8, "one-shot HSE06": 120.2}, {"member": "monoclinic (P2₁/c), (-101)", "r²SCAN+rVV10": 65.3, "r²SCAN": 33.2, "PBEsol": 19.4, "LDA": -9.7, "one-shot HSE06": 36.3}, {"member": "monoclinic (P2₁/c), (011)", "r²SCAN+rVV10": 81.0, "r²SCAN": 44.5, "PBEsol": 46.2, "LDA": 22.3, "one-shot HSE06": 44.2}, {"member": "monoclinic (P2₁/c), (101)", "r²SCAN+rVV10": 150.4, "r²SCAN": 105.9, "PBEsol": 96.6, "LDA": 78.0, "one-shot HSE06": 101.3}, {"member": "monoclinic (P2₁/c), (110)", "r²SCAN+rVV10": 91.6, "r²SCAN": 54.8, "PBEsol": 36.7, "LDA": 11.5, "one-shot HSE06": 53.9}, {"member": "non-polar orthorhombic (Pbcn), (011)", "note": "A film that we count as having left this phase is 0.04 J/m² lower in r²SCAN+rVV10. The bare film that its change counts from lies on another cut of the crystal, so that change includes rearranging the film from one cut to the other.", "r²SCAN+rVV10": 239.3, "r²SCAN": 188.6, "PBEsol": 200.1, "LDA": 202.7, "one-shot HSE06": 173.9}, {"member": "non-polar orthorhombic (Pbcn), (101)", "note": "The bare film that its change counts from is only metastable, 0.13 J/m² over one that has left the phase, in r²SCAN+rVV10.", "r²SCAN+rVV10": 262.6, "r²SCAN": 199.0, "PBEsol": 224.5, "LDA": 254.3, "one-shot HSE06": 175.0}, {"member": "polar orthorhombic (Pca2₁), (011)", "note": "Its faces have over 11 μC/cm² of uncancelled charge. The bare film that its change counts from is only metastable, 0.36 J/m² over one that has left the phase, in r²SCAN+rVV10.", "r²SCAN+rVV10": 206.8, "r²SCAN": 179.3, "PBEsol": 155.2, "LDA": 123.2, "one-shot HSE06": 182.5}, {"member": "polar orthorhombic (Pca2₁), (101)", "note": "A film that we count as having left this phase is 0.40 J/m² lower in r²SCAN+rVV10. Its faces have over 11 μC/cm² of uncancelled charge. Any faces with which it leaves its phase are passed over, so its faces needn't be those that it has at other thicknesses. The bare film that its change counts from is only metastable, 0.27 J/m² over one that has left the phase, in r²SCAN+rVV10.", "r²SCAN+rVV10": 221.5, "r²SCAN": 193.7, "PBEsol": 169.8, "LDA": 136.6, "one-shot HSE06": 194.5}, {"member": "polar orthorhombic (Pca2₁), (110)", "r²SCAN+rVV10": 106.2, "r²SCAN": 84.4, "PBEsol": 81.5, "LDA": 42.1, "one-shot HSE06": 93.0}, {"member": "polar orthorhombic (Pmn2₁), (100)", "note": "The bare film that its change counts from is only metastable, 0.07 J/m² over one that has left the phase, in r²SCAN+rVV10.", "r²SCAN+rVV10": 240.4, "r²SCAN": 210.8, "PBEsol": 199.3, "LDA": 173.4, "one-shot HSE06": 217.2}, {"member": "tetragonal (P4₂/nmc), (100)", "r²SCAN+rVV10": 208.1, "r²SCAN": 186.3, "PBEsol": 158.5, "LDA": 118.5, "one-shot HSE06": 193.8}, {"member": "tetragonal (P4₂/nmc), (112)", "note": "A film that we count as having left this phase is 0.27 J/m² lower in r²SCAN+rVV10. Any faces with which it leaves its phase are passed over, so its faces needn't be those that it has at other thicknesses. The bare film that its change counts from is only metastable, 0.30 J/m² over one that has left the phase, in r²SCAN+rVV10.", "r²SCAN+rVV10": 185.9, "r²SCAN": 163.7, "PBEsol": 160.1, "LDA": 127.8, "one-shot HSE06": 171.6}], "agreement": {"margin": 3.0, "all methods": {"on_each_member's_sign": {"agree": 12, "disagree": 1}, "on_each_pair's_order": {"agree": 61, "disagree": 14, "too_close_to_tell": 3}}, "r²SCAN against r²SCAN+rVV10": {"on_each_member's_sign": {"agree": 13, "disagree": 0}, "on_each_pair's_order": {"agree": 72, "disagree": 3, "too_close_to_tell": 3}, "mean_difference": -33.3, "mean_absolute_difference_as_percent_of_the_mean_size": 19.8, "mean_absolute_difference_in_changes_between_members_as_percent_of_their_mean_size": 18.5}, "PBEsol against r²SCAN+rVV10": {"on_each_member's_sign": {"agree": 13, "disagree": 0}, "on_each_pair's_order": {"agree": 73, "disagree": 2, "too_close_to_tell": 3}, "mean_difference": -42.4, "mean_absolute_difference_as_percent_of_the_mean_size": 25.2, "mean_absolute_difference_in_changes_between_members_as_percent_of_their_mean_size": 14.6}, "LDA against r²SCAN+rVV10": {"on_each_member's_sign": {"agree": 12, "disagree": 1}, "on_each_pair's_order": {"agree": 72, "disagree": 4, "too_close_to_tell": 2}, "mean_difference": -67.0, "mean_absolute_difference_as_percent_of_the_mean_size": 39.8, "mean_absolute_difference_in_changes_between_members_as_percent_of_their_mean_size": 31.7}, "one-shot HSE06 against r²SCAN+rVV10": {"on_each_member's_sign": {"agree": 13, "disagree": 0}, "on_each_pair's_order": {"agree": 65, "disagree": 8, "too_close_to_tell": 5}, "mean_difference": -33.1, "mean_absolute_difference_as_percent_of_the_mean_size": 19.7, "mean_absolute_difference_in_changes_between_members_as_percent_of_their_mean_size": 31.1}}}, {"quantity": "the film's gap, in eV", "methods_and_checks": ["Single points, in VASP unless another code is named, on r²SCAN+rVV10 structures that the learned potential PET-MAD searched, at 0 K with static nuclei. One-shot HSE06 is HSE06's energy and levels on r²SCAN+rVV10's orbitals, without self-consistency. The crystals' ionisation energies in HSE06, one-shot or self-consistent, against 9 from photoemission on oxides and GaN: 7% off on average (our mark is 10%), and 3 are too large in size; the changes between them are 71% off (mark 50%), and 24 of 27 go the right way. This missed our marks. A search with twice the effort, from another seed, found a lower form, by over 0.02 J/m², in 3 of 34 films with an ending or moved ions that keep their phase. The largest gain was 0.09 J/m², or 8% of their mean surface energy. The records give the forms so found, but a film with no such start may have missed as much. With hydrogen on the faces, the levels depend on which of several nearly tied arrangements is lowest. In 33 of our first 94 watered films with several forms, those within 0.1 eV of each other differed by over 0.5 eV in the vacuum's step, and by up to 1.9 eV, or 30% of an ionisation energy. One-shot gaps are wider than self-consistent ones by 10% in TiO2, 32% in CeO2, and within 5% of them in our other compounds that had both."], "members": [{"member": "cubic (Fm-3m), (110)", "note": "It has left its phase, as it was cut, and its middle fits the polar orthorhombic (Pca2₁) crystal.", "r²SCAN+rVV10": 4.91, "one-shot HSE06": 5.82}, {"member": "monoclinic (P2₁/c), (-101)", "r²SCAN+rVV10": 4.65, "one-shot HSE06": 5.86}, {"member": "monoclinic (P2₁/c), (011)", "r²SCAN+rVV10": 4.69, "one-shot HSE06": 5.9}, {"member": "monoclinic (P2₁/c), (101)", "r²SCAN+rVV10": 4.86, "one-shot HSE06": 6.11}, {"member": "monoclinic (P2₁/c), (110)", "r²SCAN+rVV10": 4.67, "one-shot HSE06": 5.76}, {"member": "non-polar orthorhombic (Pbcn), (011)", "note": "A film that we count as having left this phase is 0.04 J/m² lower in r²SCAN+rVV10. The bare film that its change counts from lies on another cut of the crystal, so that change includes rearranging the film from one cut to the other.", "r²SCAN+rVV10": 5.3, "one-shot HSE06": 6.34}, {"member": "non-polar orthorhombic (Pbcn), (101)", "note": "The bare film that its change counts from is only metastable, 0.13 J/m² over one that has left the phase, in r²SCAN+rVV10.", "r²SCAN+rVV10": 5.31, "one-shot HSE06": 6.56}, {"member": "polar orthorhombic (Pca2₁), (011)", "note": "Its faces have over 11 μC/cm² of uncancelled charge. The bare film that its change counts from is only metastable, 0.36 J/m² over one that has left the phase, in r²SCAN+rVV10.", "r²SCAN+rVV10": 3.01, "one-shot HSE06": 3.87}, {"member": "polar orthorhombic (Pca2₁), (101)", "note": "A film that we count as having left this phase is 0.40 J/m² lower in r²SCAN+rVV10. Its faces have over 11 μC/cm² of uncancelled charge. Any faces with which it leaves its phase are passed over, so its faces needn't be those that it has at other thicknesses. The bare film that its change counts from is only metastable, 0.27 J/m² over one that has left the phase, in r²SCAN+rVV10.", "r²SCAN+rVV10": 3.03, "one-shot HSE06": 3.89}, {"member": "polar orthorhombic (Pca2₁), (110)", "r²SCAN+rVV10": 5.08, "one-shot HSE06": 6.34}, {"member": "polar orthorhombic (Pmn2₁), (100)", "note": "The bare film that its change counts from is only metastable, 0.07 J/m² over one that has left the phase, in r²SCAN+rVV10.", "r²SCAN+rVV10": 4.47, "one-shot HSE06": 5.71}, {"member": "tetragonal (P4₂/nmc), (100)", "r²SCAN+rVV10": 4.58, "one-shot HSE06": 5.36}, {"member": "tetragonal (P4₂/nmc), (112)", "note": "A film that we count as having left this phase is 0.27 J/m² lower in r²SCAN+rVV10. Any faces with which it leaves its phase are passed over, so its faces needn't be those that it has at other thicknesses. The bare film that its change counts from is only metastable, 0.30 J/m² over one that has left the phase, in r²SCAN+rVV10.", "r²SCAN+rVV10": 5.35, "one-shot HSE06": 6.58}], "agreement": {"margin": 0.05, "one-shot HSE06 against r²SCAN+rVV10": {"on_each_member's_sign": {"agree": 13, "disagree": 0}, "on_each_pair's_order": {"agree": 65, "disagree": 2, "too_close_to_tell": 11}, "mean_difference": 1.09, "mean_absolute_difference_as_percent_of_the_mean_size": 23.7, "mean_absolute_difference_in_changes_between_members_as_percent_of_their_mean_size": 25.4}}}, {"quantity": "the crystal's ionisation energy through the film's faces, as their mean, in eV", "methods_and_checks": ["Single points, in VASP unless another code is named, on r²SCAN+rVV10 structures that the learned potential PET-MAD searched, at 0 K with static nuclei. One-shot HSE06 is HSE06's energy and levels on r²SCAN+rVV10's orbitals, without self-consistency. The crystals' ionisation energies in HSE06, one-shot or self-consistent, against 9 from photoemission on oxides and GaN: 7% off on average (our mark is 10%), and 3 are too large in size; the changes between them are 71% off (mark 50%), and 24 of 27 go the right way. This missed our marks. A search with twice the effort, from another seed, found a lower form, by over 0.02 J/m², in 3 of 34 films with an ending or moved ions that keep their phase. The largest gain was 0.09 J/m², or 8% of their mean surface energy. The records give the forms so found, but a film with no such start may have missed as much. With hydrogen on the faces, the levels depend on which of several nearly tied arrangements is lowest. In 33 of our first 94 watered films with several forms, those within 0.1 eV of each other differed by over 0.5 eV in the vacuum's step, and by up to 1.9 eV, or 30% of an ionisation energy. One-shot gaps are wider than self-consistent ones by 10% in TiO2, 32% in CeO2, and within 5% of them in our other compounds that had both."], "members": [{"member": "cubic (Fm-3m), (110)", "note": "It has left its phase, as it was cut, and its middle fits the polar orthorhombic (Pca2₁) crystal."}, {"member": "monoclinic (P2₁/c), (-101)", "r²SCAN+rVV10": 6.55, "one-shot HSE06": 7.29}, {"member": "monoclinic (P2₁/c), (011)", "r²SCAN+rVV10": 6.78, "one-shot HSE06": 7.52}, {"member": "monoclinic (P2₁/c), (101)", "r²SCAN+rVV10": 7.1, "one-shot HSE06": 7.84}, {"member": "monoclinic (P2₁/c), (110)", "r²SCAN+rVV10": 5.74, "one-shot HSE06": 6.47}, {"member": "non-polar orthorhombic (Pbcn), (011)", "note": "A film that we count as having left this phase is 0.04 J/m² lower in r²SCAN+rVV10. The bare film that its change counts from lies on another cut of the crystal, so that change includes rearranging the film from one cut to the other.", "r²SCAN+rVV10": 6.76, "one-shot HSE06": 7.5}, {"member": "non-polar orthorhombic (Pbcn), (101)", "note": "The bare film that its change counts from is only metastable, 0.13 J/m² over one that has left the phase, in r²SCAN+rVV10.", "r²SCAN+rVV10": 7.11, "one-shot HSE06": 7.85}, {"member": "polar orthorhombic (Pca2₁), (011)", "note": "Its faces have over 11 μC/cm² of uncancelled charge. The bare film that its change counts from is only metastable, 0.36 J/m² over one that has left the phase, in r²SCAN+rVV10."}, {"member": "polar orthorhombic (Pca2₁), (101)", "note": "A film that we count as having left this phase is 0.40 J/m² lower in r²SCAN+rVV10. Its faces have over 11 μC/cm² of uncancelled charge. Any faces with which it leaves its phase are passed over, so its faces needn't be those that it has at other thicknesses. The bare film that its change counts from is only metastable, 0.27 J/m² over one that has left the phase, in r²SCAN+rVV10."}, {"member": "polar orthorhombic (Pca2₁), (110)", "r²SCAN+rVV10": 6.77, "one-shot HSE06": 7.52}, {"member": "polar orthorhombic (Pmn2₁), (100)", "note": "The bare film that its change counts from is only metastable, 0.07 J/m² over one that has left the phase, in r²SCAN+rVV10.", "r²SCAN+rVV10": 6.92, "one-shot HSE06": 7.67}, {"member": "tetragonal (P4₂/nmc), (100)", "r²SCAN+rVV10": 5.48, "one-shot HSE06": 6.18}, {"member": "tetragonal (P4₂/nmc), (112)", "note": "A film that we count as having left this phase is 0.27 J/m² lower in r²SCAN+rVV10. Any faces with which it leaves its phase are passed over, so its faces needn't be those that it has at other thicknesses. The bare film that its change counts from is only metastable, 0.30 J/m² over one that has left the phase, in r²SCAN+rVV10.", "r²SCAN+rVV10": 6.95, "one-shot HSE06": 7.66}], "agreement": {"margin": 0.05, "one-shot HSE06 against r²SCAN+rVV10": {"on_each_member's_sign": {"agree": 10, "disagree": 0}, "on_each_pair's_order": {"agree": 40, "disagree": 0, "too_close_to_tell": 5}, "mean_difference": 0.734, "mean_absolute_difference_as_percent_of_the_mean_size": 11.1, "mean_absolute_difference_in_changes_between_members_as_percent_of_their_mean_size": 2.9}}}, {"quantity": "the mean surface stress, in N/m", "methods_and_checks": ["Single points, in VASP unless another code is named, on r²SCAN+rVV10 structures that the learned potential PET-MAD searched, at 0 K with static nuclei. One-shot HSE06 is HSE06's energy and levels on r²SCAN+rVV10's orbitals, without self-consistency. It hasn't been checked against measurements. A search with twice the effort, from another seed, found a lower form, by over 0.02 J/m², in 3 of 34 films with an ending or moved ions that keep their phase. The largest gain was 0.09 J/m², or 8% of their mean surface energy. The records give the forms so found, but a film with no such start may have missed as much."], "members": [{"member": "cubic (Fm-3m), (110)", "note": "It has left its phase, as it was cut, and its middle fits the polar orthorhombic (Pca2₁) crystal."}, {"member": "monoclinic (P2₁/c), (-101)", "r²SCAN+rVV10": 0.98}, {"member": "monoclinic (P2₁/c), (011)", "r²SCAN+rVV10": -0.69}, {"member": "monoclinic (P2₁/c), (101)", "r²SCAN+rVV10": 0.03}, {"member": "monoclinic (P2₁/c), (110)", "r²SCAN+rVV10": 0.21}, {"member": "non-polar orthorhombic (Pbcn), (011)", "note": "A film that we count as having left this phase is 0.04 J/m² lower in r²SCAN+rVV10. The bare film that its change counts from lies on another cut of the crystal, so that change includes rearranging the film from one cut to the other.", "r²SCAN+rVV10": -0.18}, {"member": "non-polar orthorhombic (Pbcn), (101)", "note": "The bare film that its change counts from is only metastable, 0.13 J/m² over one that has left the phase, in r²SCAN+rVV10.", "r²SCAN+rVV10": 1.73}, {"member": "polar orthorhombic (Pca2₁), (011)", "note": "Its faces have over 11 μC/cm² of uncancelled charge. The bare film that its change counts from is only metastable, 0.36 J/m² over one that has left the phase, in r²SCAN+rVV10."}, {"member": "polar orthorhombic (Pca2₁), (101)", "note": "A film that we count as having left this phase is 0.40 J/m² lower in r²SCAN+rVV10. Its faces have over 11 μC/cm² of uncancelled charge. Any faces with which it leaves its phase are passed over, so its faces needn't be those that it has at other thicknesses. The bare film that its change counts from is only metastable, 0.27 J/m² over one that has left the phase, in r²SCAN+rVV10."}, {"member": "polar orthorhombic (Pca2₁), (110)", "r²SCAN+rVV10": -1.19}, {"member": "polar orthorhombic (Pmn2₁), (100)", "note": "The bare film that its change counts from is only metastable, 0.07 J/m² over one that has left the phase, in r²SCAN+rVV10.", "r²SCAN+rVV10": 0.4}, {"member": "tetragonal (P4₂/nmc), (100)", "r²SCAN+rVV10": 0.65}, {"member": "tetragonal (P4₂/nmc), (112)", "note": "A film that we count as having left this phase is 0.27 J/m² lower in r²SCAN+rVV10. Any faces with which it leaves its phase are passed over, so its faces needn't be those that it has at other thicknesses. The bare film that its change counts from is only metastable, 0.30 J/m² over one that has left the phase, in r²SCAN+rVV10.", "r²SCAN+rVV10": 0.24}]}, {"quantity": "the energy of the change from the bare film, against free H2O at 0 K, in eV for each (H2O taken up)", "methods_and_checks": ["Single points, in VASP unless another code is named, on r²SCAN+rVV10 structures that the learned potential PET-MAD searched, at 0 K with static nuclei. One-shot HSE06 is HSE06's energy and levels on r²SCAN+rVV10's orbitals, without self-consistency. r²SCAN+rVV10's adsorption energies of water, with no vibrations, against 10 heats measured on oxides' powders: 39% off on average (our mark is 25%), and 10 are too large in size; the changes between them are 59% off (mark 50%), and 26 of 33 go the right way. This missed our marks. r²SCAN+rVV10's adsorption energies of water and ammonia, with no vibrations, against 6 from thermal desorption off single faces of TiO2 and MgO: 24% off on average (our mark is 25%), and 5 are too large in size; the changes between them are 40% off (mark 50%), and 6 of 6 go the right way. This met our marks. r²SCAN+rVV10's surface energies with water, against 7 measured on powders: 62% off on average (our mark is 25%), and 0 are too large in size; the changes between them are 92% off (mark 50%), and 13 of 17 go the right way. This missed our marks. A search with twice the effort, from another seed, found a lower form, by over 0.02 J/m², in 3 of 34 films with an ending or moved ions that keep their phase. The largest gain was 0.09 J/m², or 8% of their mean surface energy. The records give the forms so found, but a film with no such start may have missed as much."], "members": [{"member": "monoclinic (P2₁/c), (-101)", "r²SCAN+rVV10": -1.742, "r²SCAN": -1.616, "PBEsol": -1.541, "LDA": -1.894, "one-shot HSE06": -1.449}, {"member": "monoclinic (P2₁/c), (011)", "r²SCAN+rVV10": -1.983, "r²SCAN": -1.86, "PBEsol": -1.716, "LDA": -2.042, "one-shot HSE06": -1.701}, {"member": "monoclinic (P2₁/c), (101)", "r²SCAN+rVV10": -2.104, "r²SCAN": -1.958, "PBEsol": -1.859, "LDA": -2.25, "one-shot HSE06": -1.77}, {"member": "monoclinic (P2₁/c), (110)", "r²SCAN+rVV10": -1.88, "r²SCAN": -1.746, "PBEsol": -1.662, "LDA": -1.986, "one-shot HSE06": -1.576}, {"member": "non-polar orthorhombic (Pbcn), (011)", "note": "A film that we count as having left this phase is 0.04 J/m² lower in r²SCAN+rVV10. The bare film that its change counts from lies on another cut of the crystal, so that change includes rearranging the film from one cut to the other.", "r²SCAN+rVV10": -1.973, "r²SCAN": -1.81, "PBEsol": -1.739, "LDA": -2.151, "one-shot HSE06": -1.589}, {"member": "non-polar orthorhombic (Pbcn), (101)", "note": "The bare film that its change counts from is only metastable, 0.13 J/m² over one that has left the phase, in r²SCAN+rVV10.", "r²SCAN+rVV10": -1.892, "r²SCAN": -1.775, "PBEsol": -1.633, "LDA": -1.978, "one-shot HSE06": -1.649}, {"member": "polar orthorhombic (Pca2₁), (011)", "note": "Its faces have over 11 μC/cm² of uncancelled charge. The bare film that its change counts from is only metastable, 0.36 J/m² over one that has left the phase, in r²SCAN+rVV10.", "r²SCAN+rVV10": -1.851, "r²SCAN": -1.718, "PBEsol": -1.651, "LDA": -1.996, "one-shot HSE06": -1.563}, {"member": "polar orthorhombic (Pca2₁), (101)", "note": "A film that we count as having left this phase is 0.40 J/m² lower in r²SCAN+rVV10. Its faces have over 11 μC/cm² of uncancelled charge. Any faces with which it leaves its phase are passed over, so its faces needn't be those that it has at other thicknesses. The bare film that its change counts from is only metastable, 0.27 J/m² over one that has left the phase, in r²SCAN+rVV10.", "r²SCAN+rVV10": -1.985, "r²SCAN": -1.855, "PBEsol": -1.798, "LDA": -2.154, "one-shot HSE06": -1.703}, {"member": "polar orthorhombic (Pca2₁), (110)", "r²SCAN+rVV10": -2.115, "r²SCAN": -1.984, "PBEsol": -1.829, "LDA": -2.158, "one-shot HSE06": -1.819}, {"member": "polar orthorhombic (Pmn2₁), (100)", "note": "The bare film that its change counts from is only metastable, 0.07 J/m² over one that has left the phase, in r²SCAN+rVV10.", "r²SCAN+rVV10": -2.145, "r²SCAN": -2.021, "PBEsol": -1.888, "LDA": -2.212, "one-shot HSE06": -1.877}, {"member": "tetragonal (P4₂/nmc), (112)", "note": "A film that we count as having left this phase is 0.27 J/m² lower in r²SCAN+rVV10. Any faces with which it leaves its phase are passed over, so its faces needn't be those that it has at other thicknesses. The bare film that its change counts from is only metastable, 0.30 J/m² over one that has left the phase, in r²SCAN+rVV10.", "r²SCAN+rVV10": -2.136, "r²SCAN": -2.016, "PBEsol": -1.832, "LDA": -2.118, "one-shot HSE06": -1.857}], "agreement": {"margin": 0.03, "all methods": {"on_each_member's_sign": {"agree": 11, "disagree": 0}, "on_each_pair's_order": {"agree": 36, "disagree": 8, "too_close_to_tell": 11}}, "r²SCAN against r²SCAN+rVV10": {"on_each_member's_sign": {"agree": 11, "disagree": 0}, "on_each_pair's_order": {"agree": 46, "disagree": 0, "too_close_to_tell": 9}, "mean_difference": 0.132, "mean_absolute_difference_as_percent_of_the_mean_size": 6.6, "mean_absolute_difference_in_changes_between_members_as_percent_of_their_mean_size": 9.1}, "PBEsol against r²SCAN+rVV10": {"on_each_member's_sign": {"agree": 11, "disagree": 0}, "on_each_pair's_order": {"agree": 43, "disagree": 0, "too_close_to_tell": 12}, "mean_difference": 0.242, "mean_absolute_difference_as_percent_of_the_mean_size": 12.2, "mean_absolute_difference_in_changes_between_members_as_percent_of_their_mean_size": 28.7}, "LDA against r²SCAN+rVV10": {"on_each_member's_sign": {"agree": 11, "disagree": 0}, "on_each_pair's_order": {"agree": 39, "disagree": 4, "too_close_to_tell": 12}, "mean_difference": -0.103, "mean_absolute_difference_as_percent_of_the_mean_size": 5.4, "mean_absolute_difference_in_changes_between_members_as_percent_of_their_mean_size": 46.1}, "one-shot HSE06 against r²SCAN+rVV10": {"on_each_member's_sign": {"agree": 11, "disagree": 0}, "on_each_pair's_order": {"agree": 43, "disagree": 1, "too_close_to_tell": 11}, "mean_difference": 0.296, "mean_absolute_difference_as_percent_of_the_mean_size": 14.9, "mean_absolute_difference_in_changes_between_members_as_percent_of_their_mean_size": 25.2}}}, {"quantity": "the vacuum's level beside the polarisation's negative face, over that beside its positive one, in eV", "methods_and_checks": ["Single points, in VASP unless another code is named, on r²SCAN+rVV10 structures that the learned potential PET-MAD searched, at 0 K with static nuclei. One-shot HSE06 is HSE06's energy and levels on r²SCAN+rVV10's orbitals, without self-consistency. It hasn't been checked against measurements. A search with twice the effort, from another seed, found a lower form, by over 0.02 J/m², in 3 of 34 films with an ending or moved ions that keep their phase. The largest gain was 0.09 J/m², or 8% of their mean surface energy. The records give the forms so found, but a film with no such start may have missed as much. With hydrogen on the faces, the levels depend on which of several nearly tied arrangements is lowest. In 33 of our first 94 watered films with several forms, those within 0.1 eV of each other differed by over 0.5 eV in the vacuum's step, and by up to 1.9 eV, or 30% of an ionisation energy."], "members": [{"member": "polar orthorhombic (Pca2₁), (011)", "note": "Its faces have over 11 μC/cm² of uncancelled charge. The bare film that its change counts from is only metastable, 0.36 J/m² over one that has left the phase, in r²SCAN+rVV10.", "r²SCAN+rVV10": 2.43, "r²SCAN": 2.44, "PBEsol": 2.23, "LDA": 2.22}, {"member": "polar orthorhombic (Pca2₁), (101)", "note": "A film that we count as having left this phase is 0.40 J/m² lower in r²SCAN+rVV10. Its faces have over 11 μC/cm² of uncancelled charge. Any faces with which it leaves its phase are passed over, so its faces needn't be those that it has at other thicknesses. The bare film that its change counts from is only metastable, 0.27 J/m² over one that has left the phase, in r²SCAN+rVV10.", "r²SCAN+rVV10": 2.58, "r²SCAN": 2.58, "PBEsol": 2.38, "LDA": 2.37}], "agreement": {"margin": 0.05, "all methods": {"on_each_member's_sign": {"agree": 2, "disagree": 0}, "on_each_pair's_order": {"agree": 1, "disagree": 0}}, "r²SCAN against r²SCAN+rVV10": {"on_each_member's_sign": {"agree": 2, "disagree": 0}, "on_each_pair's_order": {"agree": 1, "disagree": 0}, "mean_difference": 0.005, "mean_absolute_difference_as_percent_of_the_mean_size": 0.2, "mean_absolute_difference_in_changes_between_members_as_percent_of_their_mean_size": 6.7}, "PBEsol against r²SCAN+rVV10": {"on_each_member's_sign": {"agree": 2, "disagree": 0}, "on_each_pair's_order": {"agree": 1, "disagree": 0}, "mean_difference": -0.2, "mean_absolute_difference_as_percent_of_the_mean_size": 8.0, "mean_absolute_difference_in_changes_between_members_as_percent_of_their_mean_size": 0.0}, "LDA against r²SCAN+rVV10": {"on_each_member's_sign": {"agree": 2, "disagree": 0}, "on_each_pair's_order": {"agree": 1, "disagree": 0}, "mean_difference": -0.21, "mean_absolute_difference_as_percent_of_the_mean_size": 8.4, "mean_absolute_difference_in_changes_between_members_as_percent_of_their_mean_size": 0.0}}}, {"quantity": "the polar shift in the film's middle, as a percentage of the crystal's", "methods_and_checks": ["Single points, in VASP unless another code is named, on r²SCAN+rVV10 structures that the learned potential PET-MAD searched, at 0 K with static nuclei. One-shot HSE06 is HSE06's energy and levels on r²SCAN+rVV10's orbitals, without self-consistency. It hasn't been checked against measurements. A search with twice the effort, from another seed, found a lower form, by over 0.02 J/m², in 3 of 34 films with an ending or moved ions that keep their phase. The largest gain was 0.09 J/m², or 8% of their mean surface energy. The records give the forms so found, but a film with no such start may have missed as much. With hydrogen on the faces, the levels depend on which of several nearly tied arrangements is lowest. In 33 of our first 94 watered films with several forms, those within 0.1 eV of each other differed by over 0.5 eV in the vacuum's step, and by up to 1.9 eV, or 30% of an ionisation energy."], "members": [{"member": "polar orthorhombic (Pca2₁), (011)", "note": "Its faces have over 11 μC/cm² of uncancelled charge. The bare film that its change counts from is only metastable, 0.36 J/m² over one that has left the phase, in r²SCAN+rVV10.", "r²SCAN+rVV10": 65.0}, {"member": "polar orthorhombic (Pca2₁), (101)", "note": "A film that we count as having left this phase is 0.40 J/m² lower in r²SCAN+rVV10. Its faces have over 11 μC/cm² of uncancelled charge. Any faces with which it leaves its phase are passed over, so its faces needn't be those that it has at other thicknesses. The bare film that its change counts from is only metastable, 0.27 J/m² over one that has left the phase, in r²SCAN+rVV10.", "r²SCAN+rVV10": 51.0}, {"member": "polar orthorhombic (Pca2₁), (110)", "r²SCAN+rVV10": 97.0}, {"member": "polar orthorhombic (Pmn2₁), (100)", "note": "The bare film that its change counts from is only metastable, 0.07 J/m² over one that has left the phase, in r²SCAN+rVV10.", "r²SCAN+rVV10": 99.0}]}]}